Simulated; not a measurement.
{"formula": "Ca5Au2Sb", "space_group": "I4/mcm", "property": "Mössbauer parameters", "of": {"nucleus": "197Au"}, "method": {"name": "r²SCAN", "program": "dft", "known_error": "Those of linear gold(I) were 11 to 38% too small, and those of square-planar gold(III) up to 1.9 mm/s off, most of all where the measured one is near zero. These runs use the DFT code's usual PAW data, as the ground state did."}, "notes": ["The hyperfine field rests on the calculated magnetic order, leaves out its orbital and dipolar parts, which can be as large, and isn't given as a value. It has hardly been tested at this nucleus, and may be several times off.", "Spin–orbit coupling is left out, which can move the gradients at and beside Au and Sb. In our tests it moved some heavy elements' by next to nothing, and Bi's in Bi₂Se₃ by over half.", "The gradients are those of the magnetic state, whose order, uneven filling of the orbitals or slight distortion can give a site a gradient or an asymmetry that the structure's symmetry forbids.", "The line was fitted to shifts from −1.47 to +2.45 mm/s, so one outside that range may be further off."], "caution": "The crystal's structure or ground state is in some doubt; see the notes after the results.", "structure": {"cell": {"a": 7.95, "c": 14.613}, "sites": [["Ca", "4c", 0, 0, 0], ["Ca", "16l", 0.1692, 0.6692, 0.1392], ["Au", "8h", 0.373, 0.873, 0], ["Sb", "4a", 0, 0, 0.25]], "relaxed_in": "r²SCAN", "starting_structure": "a calculated one, made by putting other elements into a structure from the Materials Project or the Crystallography Open Database and relaxing it with the learned potential PET-OMat"}, "values": {"sites": {"Au": {"isomer_shift_mm_per_s": null, "quadrupole_splitting_mm_per_s": -1.09, "Vzz_1e21_V_per_m2": -10.3, "asymmetry": 0.01, "Vzz_axis": "at right angles to c (towards a neighbouring Au)", "contact_hyperfine_field_T": null}}}, "ground_state": {"method": "r²SCAN", "program": "dft", "energy_above_hull_meV_per_atom": 27, "magnetic_order": "ferromagnetic"}, "notes_on_the_results": {"notes": ["The parameters are for atoms at rest. Velocities are for the γ ray of 77.3 keV. The splitting has the sign of eQVzz, for the ground level's tabulated quadrupole moment Q of +547 mb (Stone, IAEA, INDC(NDS)-0833, 2021).", "At Au the isomer shift comes out as +6.58 mm/s.", "At Au the calculation gives a contact hyperfine field of +19.1 T, counted as positive along the crystal's net spin moment.", "By Löwdin's projections in the DFT code, Au's d orbitals hold 9.68 electrons, and dxy + dx²−y² − (dxz + dyz)/2 − dz² is 0.00, with z along the axis of Vzz. These counts move charge from anions to cations, so they compare only between sites with like neighbours, and to about 0.03 electron. A positive imbalance makes Vzz more positive, but uneven p orbitals, which aren't counted, often outweigh it.", "The isomer shift is against a source in Pt, from the density at the nucleus by a straight line that is fitted to the measured shifts of 12 sites. It misses those by nearly a fifth of their range, so the shift isn't given as a value.", "The remaining notes are on the crystal's structure and ground state.", "DFT often gives a metal weak moments that the real one lacks, so this one's may not be real."]}, "run_times": {"this_property": ["r²SCAN single point with electric field gradients (16 atoms, 432 k-points, spin-polarised): 78 s on 16 vCPUs (Intel Xeon).", "r²SCAN single point with electric field gradients on a coarser k-mesh as a check (16 atoms, 200 k-points, spin-polarised): 5.3 min on 4 vCPUs (Intel Xeon).", "r²SCAN single point (16 atoms, 200 k-points, spin-polarised): 57 s on 16 vCPUs (AMD EPYC).", "Together these used 57 vCPU-minutes."]}}